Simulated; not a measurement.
{"formula": "Rb3FeO3", "space_group": "C2/m", "property": "orbital make-up of the electronic states", "method": {"name": "r²SCAN+U (U = 2.5 eV on Fe), with Löwdin's projections of the states", "program": "our DFT code", "known_error": "In our tests on eleven compounds of Cr to Ni, VASP's U, which acts on other orbitals than our DFT code's, gave the d states 1 to 9 points more of the valence edge, in one made the lowest empty state another band's, and moved the d states' centre up by up to 0.4 eV and the anion's p down by up to 0.6 in the five where those were compared, while another choice of orbitals often changes a share by 10 to 60% of itself."}, "notes": ["Our DFT code projects the states on free atoms' orbitals, made orthogonal by Löwdin's method, and our own script averages over energy, so counts and shares are approximate.", "A shell's centre is the mean energy of the middle 80% of its filled states, over all its element's atoms, and its marks are the means around their 10% and 90% points. Its count includes its share of the bonds, so a formally empty shell has one too.", "What a shell has below the lowest energy that is counted, as in the 2s bands of N, O and F, is left out, so its count can be short.", "Energies are from the valence-band top, and states are counted down to −12 eV, or −17 for Rb 4p. A shell may have gaps between its marks, so its centre is a mean and needn't be a level. Weight in a distant band can pull a mark far out, and the centre too.", "The U lowers the filled states of the shell that it acts on and raises the empty ones, so these figures depend on its size.", "The shares of the highest filled and the lowest empty state are means over any states that are degenerate with them. Those within 0.3 eV can differ, since a flatter band nearby can outweigh that state.", "These states are calculated without spin–orbit coupling, which would split Rb 4p.", "The remaining notes are on the crystal's structure and ground state.", "In our tests on oxides, the gap in r²SCAN with a U missed measured ones by 0.5 eV on average, and was about as often too wide as too narrow.", "r²SCAN+U can choose the wrong magnetic order, or give one to a crystal that really has none."], "caution": "Some of these results are doubtful; see the notes after them.", "values": {"filled_shells": {"Rb 4p": {"electrons_per_atom": 5.9, "centre_eV": -10.8, "lower_mark_eV": -11.4, "upper_mark_eV": -10.3}, "Fe 3d": {"electrons_per_atom": 5.8, "centre_eV": -4.84, "lower_mark_eV": -5.9, "upper_mark_eV": -1.1}, "O 2p": {"electrons_per_atom": 5.3, "centre_eV": -1.72, "lower_mark_eV": -3.8, "upper_mark_eV": -0.4}}, "shares_within_0.3_eV_of_the_valence_band_top_percent": {"O 2p": 79, "Fe 3d": 16, "the rest": 5}, "shares_within_0.3_eV_of_the_conduction_band_bottom_percent": {"Fe 3d": 43, "O 2p": 8, "the rest": 49}, "shares_of_the_highest_filled_state_percent": {"O 2p": 80, "Fe 3d": 17, "the rest": 3}, "shares_of_the_lowest_empty_state_percent": {"Fe 3d": 18, "O 2p": 4, "the rest": 78}}, "structure": {"cell": {"a": 7.442, "b": 11.499, "c": 6.794, "beta": 103.62}, "sites": [["Rb", "4g", 0, 0.1899, 0], ["Rb", "4h", 0, 0.2632, 0.5], ["Rb", "4i", 0.3725, 0, 0.1524], ["Fe", "4i", 0.1643, 0, 0.6449], ["O", "4i", 0.0965, 0, 0.3481], ["O", "8j", 0.2144, 0.3672, 0.2351]], "relaxed_in": "r²SCAN+U (U = 2.5 eV on Fe)", "starting_structure": "a calculated one from the Materials Project"}, "ground_state": {"method": "r²SCAN+U", "program": "our DFT code", "energy_above_hull_meV_per_atom": 0, "magnetic_order": "antiferromagnetic"}, "notes_on_the_results": {"notes": ["The highest energy at which Rb 4p holds most of the states is −10.12 eV, and the next band begins 4.20 eV above that.", "The rest of the states lies in shells that aren't named, such as most elements' outer s, or in no orbital, as between the atoms. At the conduction-band bottom it is so large that the named shells are a poor description. Most metals' empty p shells aren't projected on, so their neighbours' counts and shares take in part of that weight."]}, "run_times": {"this_property": ["Our DFT code, r²SCAN+U single point with density of states (14 atoms, 4×4×4 k-mesh, 9×9×9 k-mesh for the density of states, spin-polarised): 2.1 min on 16 vCPUs (AMD EPYC)."]}}